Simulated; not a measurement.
{"formula": "MnP2S6", "space_group": "C2", "property": "effective masses", "method": {"name": "r²SCAN+rVV10 without spin–orbit coupling or phonons, as the bare bands' conductivity masses, averaged over each edge's carriers at 300 K", "program": "The DFT code and BoltzTraP2 26.3.1", "known_error": "We have no test on magnets or on bands as narrow as its electrons', whose masses depend strongly on the functional, and whose real carriers often hop as small polarons."}, "notes": ["The layers lie in the ab plane.", "A carrier's mass is the harmonic mean over directions.", "The distance to the next band is the least at one k-point, among the states within 0.1 eV of the edge.", "The moments are held in their order, which a real crystal may have lost at 300 K. Another order, even of nearly the same energy, can halve or double a heavy mass.", "The remaining notes are on the crystal's structure and ground state.", "Without a U, the gap in r²SCAN+rVV10 of a compound with moments on an open d shell can be several times too narrow.", "r²SCAN+rVV10 can choose the wrong magnetic order, or give one to a crystal that really has none."], "caution": "The crystal's structure or ground state is in some doubt; see the notes after the results.", "values": {"electron_mass_mₑ": 3.5, "electron_masses_by_direction_mₑ": {"along b": 2.2, "along a": 2.7, "normal to the ab plane": 29}, "electron_mass_within_layers_mₑ": 2.4, "electron_density_of_states_mass_mₑ": 10, "effective_density_of_conduction_states_at_300_K_per_cm3": 8.3e+20, "distance_to_the_next_conduction_band_of_its_spin_eV": 0.14, "hole_mass_mₑ": 1.7, "hole_masses_by_direction_mₑ": {"along b": 0.99, "at 5° from a": 1.4, "at 5° from the normal to the ab plane": 12}, "hole_mass_within_layers_mₑ": 1.2, "hole_density_of_states_mass_mₑ": 3.9, "effective_density_of_valence_states_at_300_K_per_cm3": 1.9e+20, "distance_to_the_next_valence_band_of_its_spin_eV": 0.01}, "structure": {"cell": {"a": 5.838, "b": 10.119, "c": 6.648, "beta": 106.48}, "sites": [["Mn", "2a", 0, 0, 0], ["P", "4c", 0.0549, 0.6671, 0.1684], ["S", "4c", 0.2249, 0.8428, 0.247], ["S", "4c", 0.231, 0.0057, 0.7564], ["S", "4c", 0.2418, 0.1523, 0.2439]], "relaxed_in": "r²SCAN+rVV10", "starting_structure": "a calculated one from the Alexandria database"}, "ground_state": {"method": "r²SCAN+rVV10", "program": "dft", "energy_above_hull_meV_per_atom": 40, "magnetic_order": "antiferromagnetic", "kind_of_order_is_decided_in_this_method": false}, "notes_on_the_results": {"notes": ["The magnetic cell is twice as large as the crystal's primitive cell. That folds the bands, so the next band can be the same one, brought from another wavevector.", "The remaining notes are on the crystal's structure and ground state.", "The magnetic order is undecided, since the lowest states are too close to rank with confidence.", "The gap depends on the order: in r²SCAN+rVV10 and on the same k-points, another state, with a net moment of 3.0 μB per formula unit, has a gap that is 0.14 eV narrower."]}, "run_times": {"this_property": ["r²SCAN+rVV10 single point with band energies, 6 runs (18 atoms, 120 k-points, spin-polarised): from 17 s (bands at 2 k-points) to 93 s (bands at 320 k-points) on 16 vCPUs (AMD EPYC), summing to 6.6 min.", "BoltzTraP2, band interpolation and Boltzmann transport (18 atoms, 10 bands, 532 irreducible k-points): 8 s on 4 vCPUs (AMD EPYC).", "Together these used 1.8 vCPU-hours."]}}